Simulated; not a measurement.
{"film": "amorphous InGaZnO₄ of low density (5.53 g/cm³)", "defect": "an oxygen vacancy", "method": "Plane-wave PAW DFT in VASP 6.6.1, with the potentials In_d, Ga_d_GW, Zn, O and H, at 450 eV, in a periodic amorphous cell of about 72 metal atoms, made self-consistent at the one k-point (¼, ¼, ¼). Each run begins with a rough one in PBEsol, which in a charged cell gives a BRMIX warning, as it starts from neutral atoms. Every run is a single point at a structure that r²SCAN relaxed in our DFT code, in a cell that a learned potential had quenched. A defect's structure is a minimum from a search about one site. It needn't be the lowest there, nor its charge the stable one. The cell has one defect for about 100 O, and a uniform background cancels any charge. Its O are matched to the perfect film's by the least movement, which also names any vacant site, and a distance from the defect is from the nearest of that site and its H. The O K edge is the absorption of X-rays by one O's 1s electron, in the dipole approximation, as the mean of three polarisations. The cell is made self-consistent, without spin, with a whole 1s electron or half of one taken from that O and from the cell, in the meta-GGA r²SCAN or LAK. With that density held, the empty levels are found at four special k-points. A line's energy is its level, plus the cost in total energy of the whole hole in the same functional, plus one constant for each method, which puts crystalline ZnO's highest peak at 537.6 eV, the median of seven published spectra, which span 1.1 eV. Lines are Gaussians, 1 eV wide at half height, and there are no vibrations or excitations of a second electron. Everything is for 528 to 548 eV. The edge is where the cross-section first reaches 0.25 Mb, the mean energy is weighted by it, and a peak is a maximum that stands out by 3% of the highest. An initial-state shift is the depth of r²SCAN's 1s level with no hole, less the mean in the perfect cell. For that, the levels of the half of the atoms that lie furthest from the defect are aligned with the perfect cell's. The O is the hydroxyl's, or at a vacancy the one within 4 Å whose level the vacancy changes most, up or down. It's compared with the O at the same site of the perfect film. A film's spectrum would be the mean over all its O. In, Ga and Zn count as bonded to O within 2.65, 2.35 and 2.5 Å, and to H within 2.45, 2.2 and 2.25, and H to O within 1.3.", "film's_making": "The film is modelled by 8 cubic, periodic and stoichiometric cells of 168 atoms, with no surface and no hydrogen of their own. A learned potential cooled each from a melt, at 10 K/ps from 1,900 to 700 K, in a swollen box that it then released, which left it less dense, with wider voids. r²SCAN relaxed the cells to zero pressure, though a cube keeps a shear stress of about 1 GPa, and aged them: it put a vacancy (neutral, and +2) or a proton at each O, or a hydride beside each metal atom, relaxed, undid that and relaxed again, and kept any form that was over 0.04 eV lower with no O–O or metal–metal bond. A wider search can still find lower ones. A sputtered or ALD film isn't made so, and its structure may differ.", "known_errors": "At three sites in r²SCAN with a whole hole, a 3×3×3 mesh in place of the four k-points changed the cross-section by 1% on average, and moved the edge and peaks by at most 0.1 eV, though a faint peak can come or go. No larger cell was tried, and no second code has repeated a spectrum.", "lab_check": "Six measured peaks of crystalline β-Ga₂O₃, In₂O₃ and Mg(OH)₂ were compared with our nearest ones. On the scale that we had fixed beforehand, from the highest peaks of ZnO and MgO, r²SCAN's with a whole hole were 1.0 eV off on average, or 30% of the peaks' spacing, which misses our bar of 15%. That matched different peaks of MgO, so after seeing the spectra we set the scale here on ZnO alone. On it the miss is 0.5 eV (15%) with a whole hole in either functional, which is no fresh test. Half a hole does as well on the oxides, but gives no separate first peak in the hydroxide. The heights weren't checked, and we found no measured spectrum of a film like these or of a defect.", "series": "O K edges: oxygen vacancies in amorphous InGaZnO₄ of low density (5.53 g/cm³)", "cell": {"name": "cell 7, site 147", "atoms_with_no_defect": "In24 Ga24 Zn24 O96", "side_Å": 13.14, "film's_density_g/cm³": 5.53}, "charge": "0", "metals_about_the_vacant_site_in_the_perfect_film": "GaZn2", "atoms_within_4_Å_of_the_defect_or_described_below,_by_their_numbers_in_this_cell,_xyz_in_Å": "the vacant site: 0.00 0.00 0.00; Ga 24: -1.08 0.44 0.84; Zn 68: -0.89 -1.22 -0.91; O 121: 0.00 1.72 1.70; O 94: 1.98 1.81 -0.53; Ga 39: 0.82 2.79 0.47; O 100: -1.97 -0.25 2.32; O 114: 0.35 -1.84 2.43; O 125: -2.63 1.58 0.20; Zn 64: 3.07 0.55 0.31; O 112: -0.28 -3.18 -0.02; O 79: -0.50 3.37 -0.61; O 72: -3.06 -1.53 -0.60; O 159: 3.22 -1.23 -0.55; O 123: -0.84 -2.20 -2.63; O 89: 0.71 0.13 -3.59; Ga 27: 1.74 -0.97 3.19; O 118: 3.13 -0.43 2.05; Ga 44: 0.77 -3.40 1.46", "O": "atom 100", "is": "the most changed O within 4 Å", "neighbours_(and_how_many_O_each_metal_has)": "Ga at 1.81 Å (4 O), Ga at 1.86 Å (3 O), In at 2.14 Å (6 O)", "from_the_defect_Å": 3.06, "in_the_perfect_film": "Ga at 1.80 Å (4 O), Ga at 1.83 Å (4 O), In at 2.17 Å (6 O)", "moved_from_there_Å": 0.07, "initial-state_shift_in_r²SCAN_eV": -0.56, "of_which_the_change_from_the_perfect_film_eV": -0.42, "absorption_in_the_perfect_film": {"cross-section_in_Mb_at_every_0.5_eV_from_528_eV": {"r²SCAN, whole hole": "0.00 0.00 0.00 0.00 0.00 0.00 0.01 0.04 0.11 0.22 0.40 0.60 0.72 0.73 0.70 0.69 0.82 1.06 1.27 1.18 0.90 0.82 0.84 0.82 0.75 0.67 0.61 0.54 0.46 0.38 0.33 0.31 0.31 0.32 0.33 0.33 0.34 0.35 0.35 0.33 0.30", "r²SCAN, half a hole": "0.00 0.00 0.00 0.00 0.00 0.01 0.03 0.07 0.13 0.23 0.35 0.46 0.56 0.62 0.61 0.63 0.71 0.92 1.22 1.23 1.07 1.07 1.13 1.13 1.06 0.95 0.88 0.80 0.65 0.51 0.45 0.41 0.41 0.41 0.41 0.41 0.42 0.42 0.40 0.37 0.33", "LAK, whole hole": "0.00 0.00 0.00 0.00 0.00 0.00 0.01 0.05 0.11 0.22 0.40 0.59 0.68 0.71 0.69 0.70 0.84 1.08 1.24 1.10 0.84 0.77 0.80 0.79 0.71 0.65 0.60 0.54 0.44 0.35 0.32 0.31 0.31 0.32 0.33 0.33 0.33 0.34 0.34 0.32 0.28"}, "peaks_in_eV_(and_Mb)": {"r²SCAN, whole hole": "534.3 (0.74), 537.1 (1.28), 546.8 (0.35)", "r²SCAN, half a hole": "537.2 (1.27), 539.2 (1.14)", "LAK, whole hole": "537.0 (1.25)"}, "edge_eV": {"r²SCAN, whole hole": 532.61, "r²SCAN, half a hole": 532.6, "LAK, whole hole": 532.59}, "mean_energy_eV": {"r²SCAN, whole hole": 538.92, "r²SCAN, half a hole": 539.43, "LAK, whole hole": 538.9}}, "absorption_with_the_defect": {"cross-section_in_Mb_at_every_0.5_eV_from_528_eV": {"r²SCAN, whole hole": "0.00 0.00 0.00 0.00 0.01 0.02 0.06 0.10 0.17 0.29 0.45 0.66 0.67 0.54 0.57 0.72 0.83 0.83 0.82 0.90 1.04 1.09 0.99 0.89 0.85 0.75 0.64 0.55 0.47 0.41 0.37 0.34 0.32 0.33 0.37 0.37 0.34 0.32 0.30 0.27 0.25", "r²SCAN, half a hole": "0.00 0.00 0.00 0.01 0.03 0.05 0.08 0.12 0.20 0.30 0.47 0.59 0.51 0.48 0.55 0.68 0.80 0.80 0.76 0.83 1.00 1.17 1.18 1.21 1.21 1.10 0.96 0.79 0.63 0.55 0.49 0.44 0.42 0.46 0.47 0.44 0.41 0.37 0.32 0.30 0.32", "LAK, whole hole": "0.00 0.00 0.00 0.00 0.01 0.03 0.06 0.10 0.17 0.29 0.47 0.64 0.60 0.51 0.58 0.74 0.82 0.81 0.81 0.89 1.01 1.03 0.94 0.86 0.81 0.72 0.63 0.54 0.45 0.40 0.37 0.34 0.32 0.33 0.37 0.36 0.33 0.31 0.28 0.25 0.24"}, "peaks_in_eV_(and_Mb)": {"r²SCAN, whole hole": "533.7 (0.70), 538.4 (1.10), 545.2 (0.38)", "r²SCAN, half a hole": "533.5 (0.59), 536.2 (0.81), 539.7 (1.22), 544.8 (0.47)", "LAK, whole hole": "533.6 (0.65), 538.3 (1.04), 545.2 (0.37)"}, "edge_eV": {"r²SCAN, whole hole": 532.36, "r²SCAN, half a hole": 532.29, "LAK, whole hole": 532.35}, "mean_energy_eV": {"r²SCAN, whole hole": 538.95, "r²SCAN, half a hole": 539.37, "LAK, whole hole": 538.93}}, "change_from_the_perfect_film_eV": {"edge": {"r²SCAN, whole hole": -0.25, "r²SCAN, half a hole": -0.31, "LAK, whole hole": -0.24}, "mean energy": {"r²SCAN, whole hole": 0.03, "r²SCAN, half a hole": -0.05, "LAK, whole hole": 0.03}}, "run_times": ["r²SCAN ground state, with core levels and field gradients, in VASP, 2 runs (167 to 168 atoms): 681 to 812 s each on 16 vCPUs (Intel Xeon).", "r²SCAN single point with a core hole, and its absorption at that density, in VASP, 2 runs (167 to 168 atoms): 2,249 to 2,608 s each on 16 vCPUs (Intel Xeon).", "r²SCAN single point with half a core hole, and its absorption at that density, in VASP, 2 runs (167 to 168 atoms): 2,107 to 2,932 s each on 16 vCPUs (AMD EPYC, Intel Xeon).", "LAK single point with a core hole, and its absorption at that density, in VASP, 2 runs (167 to 168 atoms): 3,034 to 3,442 s each on 16 vCPUs (AMD EPYC).", "LAK ground state, with core levels and field gradients, in VASP, 2 runs (167 to 168 atoms): 753 to 825 s each on 16 vCPUs (AMD EPYC, Intel Xeon)."]}